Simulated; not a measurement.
{"formula": "Rb2NaGaF6", "space_group": "Fm-3m", "property": "band gap", "method": {"name": "HSE06, without phonons or spin–orbit coupling, but for the values that name the coupling", "program": "dft"}, "values": {"band_gap_eV": 8.67, "gap_type": "direct", "valence_top_at": "Γ", "conduction_bottom_at": "Γ", "least_direct_gap_eV": 8.67, "band_gap_with_spin_orbit_eV": 8.66}, "structure": {"cell": {"a": 8.378}, "sites": [["Rb", "8c", 0.25, 0.25, 0.25], ["Na", "4a", 0, 0, 0], ["Ga", "4b", 0.5, 0.5, 0.5], ["F", "24e", 0.2728, 0, 0]], "relaxed_in": "r²SCAN", "starting_structure": "a calculated one from the Materials Project"}, "ground_state": {"method": "r²SCAN", "program": "dft", "energy_above_hull_meV_per_atom": 0, "band_gap_eV": 7.27, "magnetic_order": "none"}, "notes_on_the_results": {"notes": ["The gap with spin–orbit coupling is HSE06's, less the 0.01 eV that the coupling takes from the gap in r²SCAN on this structure."], "on_the_method": {"known_error": "In our tests on 19 halides to which it gave over 6 eV, HSE06 was 2 eV narrower than the measured gap on average."}}, "run_times": {"this_property": ["HSE06 single point (10 atoms, 4×4×4 k-mesh): 5 s on 16 vCPUs (AMD EPYC 9R45).", "r²SCAN+SOC single point with band energies (10 atoms, 4×4×4 k-mesh, with a search for the band edges over many further k-points): 3 s on 16 vCPUs (AMD EPYC).", "Together these used 2.1 vCPU-minutes.", "Of these, the runs added for a study of the band edges with spin–orbit coupling (methods run: r²SCAN+SOC) used 48 vCPU-seconds.", "A calculation may also rest on runs that weren't added for it."]}}